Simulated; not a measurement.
{"property": "capture of carriers at a defect's level", "host": "rock-salt MgO", "formula": "MgO", "space_group": "Fm-3m", "defect": "vanadium (V, which isn't a vacancy) on a site of Mg", "symbol": "V_Mg", "level": "(+2/+1)", "series": ["Capture at the levels of V_Mg in rock-salt MgO", "Capture at the (+2/+1) level of V_Mg in rock-salt MgO, alone and with a neighbouring defect", "Capture at the (+2/+1) level of defects on a site of Mg in rock-salt MgO", "Capture at the (+2/+1) level of V on a cation's site, in several hosts"], "method": "Every value is calculated by DFT, and not measured, in our plane-wave PAW DFT code. Each is under its method's name: the screened hybrid HSE06; DD-r²SCAN, which is r²SCAN with a share of 1/ε∞ = 0.333 of unscreened exact exchange; the middle-range hybrid HISS; or plain r²SCAN, whose gap is too narrow. The cell has 160 sites, on r²SCAN's lattice, with one mean-value k-point and smooth cutoffs centred on 510 eV (HSE06 and HISS) and 540 eV (DD-r²SCAN and r²SCAN). Each charge's start came from a search of many sites, shapes and spins in r²SCAN and HSE06. HSE06 relaxed those starts. To find two states that a downhill path joins, one charge's structure is then given the other charge and relaxed. Each method relaxed both states at those spins, and followed each along the line through the minima, with closed shells kept unpolarised. Lower electronic states were searched for at both minima's structures, and not at the other points. The points take a looser SCF tolerance than the default, which moved a test's energy by under 0.2 meV. Where the carrier leaves its orbital on the defect, the difference of the two curves is extended as a straight line. Levels have Kumagai and Oba's correction (Phys. Rev. B 89, 195205), and count from that method's own band edges. The ions beyond the cell are added, as a second vibration that a point charge displaces, to the relaxation energies, Huang–Rhys factors, light, barriers and cross-sections. Cross-sections follow Alkauskas, Yan and Van de Walle (Phys. Rev. B 90, 075202), on each method's anharmonic curves. All take HSE06's electron–phonon coupling with the bands within 26 meV of the edge, uncorrected for the cell's charge, and a point charge's Sommerfeld factor at HSE06's harmonic mean mass. That analysis is by our own code. There is no spin–orbit coupling, dispersion term, vibrational entropy or narrowing of the gap by vibrations.", "lab_check": {"result": "This kind missed most of the marks that were set before it was compared with measurements. Only its levels passed. The figures are HSE06's, mostly for Si, Ge and GaN, and no gate oxide or silicon nitride was checked.", "levels": "Passed in HSE06 and DD-r²SCAN, and missed in the other two. 55 of 57 were found, and missed by 0.13 eV on average (10% of the gap), and by up to 0.67. DD-r²SCAN's missed by 0.13, HISS's by 0.18 and r²SCAN's by 0.28. Differences within a host missed by 0.14 eV, which is 90% of their mean size, though those over 0.2 eV had the right sign in 93% of pairs. The only three in oxides (Ga₂O₃ and ZnO) were all about 0.4 eV too shallow (34 to 71% of their depth). HSE06's gaps of GaN and AlN are 8% too narrow, and the other hybrids' 5 to 16% too wide. Oxides' gaps may be further off.", "relaxation_energies": "Missed. 20 were too large by 0.17 eV on average (53% of the measured mean), as an offset and not a factor, and the other hybrids' were larger still. In GaN about 0.07 eV of that comes from how the measured ones are defined. Changes within a host were good to 28%, and those over 0.1 eV had the right sign in 96% of pairs. Ten phonon energies were 37% too low, largely as they leave out the ions beyond the cell.", "light": "Missed. All 16 energies were too low, by 0.45 eV on average (17%; DD-r²SCAN's missed by 12% and HISS's by 11%) and by up to 1.3 in ZnO, though changes over 0.2 eV within a host all had the right sign. Ten widths in GaN were within 11% on average, but their order was unreliable.", "cross_sections": "Missed badly. 30 of 44 got a value. The 16 that release under three times their relaxation energy were off by a median factor of 10, and by up to 10⁵. The other 14 were off by a median factor of about 6,000, and by up to 10¹⁰ or more, nearly all too low, as were all 7 at attractive centres.", "barriers": "Missed. The cross-sections' own had a value for only 11, which missed by 0.02 eV on average, or as much as their size. Of the 16 classical barriers on the curves, 8 were under 0.1 eV, and the rest were 0.12 to 2.3 eV. So a high barrier or a small cross-section here doesn't show that the real capture is slow."}, "known_error": "A random sample, of 69 levels of 25 defects, was repeated in HSE06 in a cell about twice as large, at one k-point. In gaps over 2 eV the levels moved by 0.3% of the gap on average, the relaxation energies by 1.5% of their mean and the barriers by 5% of theirs. In narrower gaps those were 1.3%, 7% and 27%, the last mostly in a few cases. Cross-sections typically moved under twofold, but at worst by over 10⁵ (in Ge). By the later, fuller set of those repeats, about one in nine distances between the minima, and one in seven Huang–Rhys factors, moved by 10% or more. Searching 26 crossings in all coordinates changed their barriers by about 20% of their mean, and lowered 5 by over 0.1 eV. In a small cell, VASP's HSE06 repeated 172 sums of the two relaxation energies to 0.3% of their mean in the wider gaps, and to 0.5% in the narrower. In one more it ended in another electronic state, and was 55% higher. A barrier that rests on an extended curve is rough. Searching 47 defects again, with three times the random moves, found a state that was over 0.1 eV lower at 5 of their 154 stable charges (3%), all in oxides.", "definitions": "Q is the mass-weighted distance along the straight line from the higher charge's minimum (x = 0) to the lower's (x = 1). A charge's relaxation energy is its energy at the other's structure above its own minimum. Its phonon energy is from the cell's curvature along Q about that minimum, and its Huang–Rhys factor counts the phonons in its relaxation. A barrier on the curves is the least classical energy at which the two states meet, with the carrier at its band's edge. Tunnelling or a crossing off the line can make a real activation energy far lower, and a repulsive centre's field adds to it. Marcus's is (released − λ)²/4λ, for the mean relaxation energy λ, where the two are within twofold. A capture is inverted if it releases more than the final charge's relaxation energy. Light's energies are vertical ones, between the level and that band's edge. They're given where they lie in the gap and both charges keep the carrier on the defect, and don't show that it glows. A width is at half height, for a Gaussian. It takes one vibration along the line for all those in the cell, and so is narrower than they would give wherever soft and stiff ones both take part. A cross-section is for direct capture by many phonons alone, into one final structure, and is the coefficient over √(3kT/m), with the density-of-states mass. It leaves out capture through excited or hydrogen-like states, other vibrations, Auger capture and light, so a real one can be far larger. The carrier is taken to be in its band, though many oxides trap holes by themselves. A host's atom between the sites, with an empty site beside it, has sometimes just swung aside by about 1 Å, with its bonds whole. A small v is a vacancy.", "notes_with_values_in_HSE06_unless_they_name_another_method": ["Some of these results are doubtful; see the notes after them."], "band_gap_eV": {"HSE06": 6.54, "DD-r²SCAN": 8.62, "HISS": 7.81, "r²SCAN": 5.69}, "level_above_valence_band_eV": {"HSE06": 1.81, "DD-r²SCAN": 2.4, "HISS": 2.0, "r²SCAN": 1.36}, "distance_between_the_minima_u½Å": {"HSE06": 1.19, "DD-r²SCAN": 1.23, "HISS": 1.22, "r²SCAN": 1.13}, "longest_move_of_an_atom_Å": {"HSE06": 0.15, "DD-r²SCAN": 0.15, "HISS": 0.15, "r²SCAN": 0.14}, "part_of_each_relaxation_energy_from_ions_beyond_the_cell_eV": 0.42, "states": [{"charge": 2, "net_spin_μB": 1, "structure_in_HSE06": "One V lies on a 6-fold site of Mg, with 6 O at 1.89 to 1.99 Å.", "relaxation_energy_eV": {"HSE06": 1.25, "DD-r²SCAN": 1.36, "HISS": 1.36, "r²SCAN": 1.13}, "phonon_energy_meV": {"HSE06": 74, "DD-r²SCAN": 76, "HISS": 77, "r²SCAN": 73}, "Huang_Rhys_factor": {"HSE06": 16.0, "DD-r²SCAN": 17.0, "HISS": 17.0, "r²SCAN": 15.0}}, {"charge": 1, "net_spin_μB": 2, "structure_in_HSE06": "One V lies on a 6-fold site of Mg, with 6 O at 2.04 Å.", "relaxation_energy_eV": {"HSE06": 1.29, "DD-r²SCAN": 1.4, "HISS": 1.39, "r²SCAN": 1.19}, "phonon_energy_meV": {"HSE06": 70, "DD-r²SCAN": 71, "HISS": 72, "r²SCAN": 68}, "Huang_Rhys_factor": {"HSE06": 17.0, "DD-r²SCAN": 18.0, "HISS": 18.0, "r²SCAN": 16.0}}], "electron_capture": {"reaction": "V_Mg(+2) + e⁻ → V_Mg(+1)", "centre": "attractive", "energy_released_eV": {"HSE06": 4.73, "DD-r²SCAN": 6.23, "HISS": 5.81, "r²SCAN": 4.33}, "barrier_rests_on_an_extended_curve_in": "DD-r²SCAN and r²SCAN", "barrier_on_the_curves_eV": {"DD-r²SCAN": "over 2.5", "HISS": "over 2.5"}, "Marcus's_barrier_eV": {"HSE06": 2.36, "DD-r²SCAN": "over 2.5", "HISS": "over 2.5", "r²SCAN": 2.17}, "emitted_light_eV": {"HSE06": 3.44, "DD-r²SCAN": 4.83, "HISS": 4.42, "r²SCAN": 3.15}, "its_width_at_0_K_eV": {"HSE06": 0.76, "DD-r²SCAN": 0.79, "HISS": 0.79}, "absorbed_light_that_frees_the_carrier_eV": {"HSE06": 5.98, "DD-r²SCAN": 7.59, "HISS": 7.17, "r²SCAN": 5.46}, "no_cross_section": "No usable electron–phonon coupling was obtained."}, "hole_capture": {"reaction": "V_Mg(+1) + h⁺ → V_Mg(+2)", "centre": "repulsive", "energy_released_eV": {"HSE06": 1.81, "DD-r²SCAN": 2.4, "HISS": 2.0, "r²SCAN": 1.36}, "barrier_rests_on_an_extended_curve_in": "HSE06, DD-r²SCAN, HISS and r²SCAN", "barrier_on_the_curves_eV": {"HSE06": 0.07, "HISS": 0.07, "r²SCAN": 0.01}, "Marcus's_barrier_eV": {"HSE06": 0.06, "DD-r²SCAN": 0.19, "HISS": 0.07, "r²SCAN": 0.01}, "emitted_light_eV": {"HSE06": 0.56, "DD-r²SCAN": 1.03, "HISS": 0.64, "r²SCAN": 0.23}, "its_width_at_0_K_eV": {"DD-r²SCAN": 0.73}, "absorbed_light_that_frees_the_carrier_eV": {"HSE06": 3.09, "DD-r²SCAN": 3.8, "HISS": 3.39, "r²SCAN": 2.54}, "no_cross_section": "No usable electron–phonon coupling was obtained."}, "agreement_between_methods": {"the_level_lies": {"in the gap's lower half": "HSE06, DD-r²SCAN, HISS and r²SCAN"}, "the_lower_barrier_on_the_curves_is": {"the hole's": "HSE06, DD-r²SCAN, HISS and r²SCAN"}, "the_electron's_capture_is": {"inverted": "HSE06, DD-r²SCAN, HISS and r²SCAN"}, "the_hole's_capture_is": {"inverted": "HSE06, DD-r²SCAN, HISS and r²SCAN"}, "range_of_λ_among_the_hybrids_as_percent_of_its_mean": 8}, "atoms_in_HSE06": {"orbital_that_takes_the_carrier": "By Löwdin's projections at x = 0.5 and one k-point, which can make like atoms differ, it has 81% on V1 (mostly d), and 0% on the half of the atoms that is furthest from the defect.", "bonds_and_near_distances_that_change_most_Å_from_+2_to_+1": ["Mg3–O1 2.384 → 2.184", "O2–Mg4 2.383 → 2.184", "O1–V1 1.894 → 2.043", "O2–V1 1.894 → 2.043", "Mg2–O6 2.271 → 2.185", "Mg1–O4 2.270 → 2.185"], "columns": "atom | place at x = 0, in Å from the defect's middle | move to x = 1, in Å | moments at x = 0 and 1, in μB | Bader charges likewise", "nearest_atoms": ["V1 | 0.00 0.00 0.00 | 0.00 0.00 0.00 | 0.92 1.76 | 2.25 1.94", "O1 | 0.00 1.89 0.00 | 0.00 0.15 0.00 | -0.02 0.03 | -1.52 -1.64", "O2 | 0.00 -1.89 0.00 | 0.00 -0.15 0.00 | -0.02 0.03 | -1.52 -1.64", "O3 | 1.99 0.00 0.00 | 0.06 0.00 0.00 | 0.02 0.03 | -1.58 -1.64", "O4 | 0.00 0.00 1.99 | 0.00 0.00 0.06 | 0.02 0.03 | -1.58 -1.64", "O5 | -1.99 0.00 0.00 | -0.06 0.00 0.00 | 0.02 0.03 | -1.58 -1.64", "O6 | 0.00 0.00 -1.99 | 0.00 0.00 -0.06 | 0.02 0.03 | -1.58 -1.64", "Mg1 | 0.00 0.00 4.26 | 0.00 0.00 -0.03 | 0.00 0.00 | 1.74 1.74", "Mg2 | 0.00 0.00 -4.26 | 0.00 0.00 0.03 | 0.00 0.00 | 1.74 1.74", "Mg3 | 0.00 4.28 0.00 | 0.00 -0.05 0.00 | 0.00 0.00 | 1.74 1.74", "Mg4 | 0.00 -4.28 0.00 | 0.00 0.05 0.00 | 0.00 0.00 | 1.74 1.74"]}, "curves_in_HSE06": {"columns": "x | Q in u½Å | the cell's energy in eV above its own minimum, of V_Mg(+2) | of V_Mg(+1). Brackets mark a point that the curve leaves out, as one charge's electrons are changing their state there or before it, and a dash one that wasn't obtained.", "points": ["-1.52 | -1.81 | 2.628 | 6.498", "-1.15 | -1.37 | 1.422 | 4.520", "-0.78 | -0.92 | 0.619 | 2.964", "-0.40 | -0.47 | 0.152 | 1.752", "0.00 | 0.00 | 0.000 | 0.866", "0.25 | 0.30 | 0.056 | 0.476", "0.50 | 0.59 | 0.220 | 0.208", "0.75 | 0.89 | 0.484 | 0.052", "1.00 | 1.19 | 0.832 | 0.000", "1.41 | 1.67 | (1.563) | 0.138", "1.86 | 2.21 | – | 0.603", "2.30 | 2.73 | – | 1.416", "2.75 | 3.26 | – | 2.623"]}, "host_crystal": {"primitive_cell_Å": ["2.1019 -2.1019 0.0000", "-2.1019 0.0000 -2.1019", "2.1019 2.1019 0.0000"], "supercell_matrix": [[1, 4, 5], [-1, -2, 3], [3, -2, -1]], "nearest_image_Å": 12.6, "means_over_directions_in_r²SCAN": {"optical_permittivity": 3.01, "static_permittivity": 9.8, "mean_longitudinal_optical_phonon_meV": 89}, "masses_of_one_band_and_valley_in_HSE06": {"electron": {"density_of_states": 0.36, "harmonic_mean": 0.36}, "hole": {"density_of_states": 2.3, "harmonic_mean": 0.86}}}, "notes_on_the_results": {"notes_with_values_in_HSE06_unless_they_name_another_method": ["In HISS and r²SCAN the carrier changes its orbital on the defect between the minima. The curves keep to one orbital, so barriers beyond that change are less sure."]}, "run_times": ["HSE06 relaxation and search for lower electronic states in our DFT code, 3 runs (160 atoms): 32 to 84 s each on one H100.", "HSE06 in our DFT code: both charges' relaxations, the points of both curves, and the searches for lower electronic states (160 atoms): 312 s on one H100.", "HSE06 relaxation of the perfect supercell, and band edges in the primitive cell, in our DFT code (160 atoms): 14 s on one H200.", "DD-r²SCAN in our DFT code: both charges' relaxations, the points of both curves, and the searches for lower electronic states (160 atoms): 508 s on one H100.", "DD-r²SCAN relaxation of the perfect supercell, and band edges in the primitive cell, in our DFT code (160 atoms): 20 s on one H200.", "HISS in our DFT code: both charges' relaxations, the points of both curves, and the searches for lower electronic states (160 atoms): 371 s on one H100.", "HISS relaxation of the perfect supercell, and band edges in the primitive cell, in our DFT code (160 atoms): 35 s on one H200.", "r²SCAN in our DFT code: both charges' relaxations, the points of both curves, and the searches for lower electronic states (160 atoms): 1,928 s on 32 vCPUs (Intel Xeon 6975P-C).", "r²SCAN relaxation of the perfect supercell, and band edges in the primitive cell, in our DFT code (160 atoms): 13 s on 32 vCPUs (AMD EPYC)."]}